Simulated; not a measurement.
{"formula": "IrTe2S6", "space_group": "C2/m", "property": "relaxed structure and formation energy", "method": {"name": "r²SCAN+rVV10", "program": "dft", "known_error": "On crystals of molecules or chains in our tests, it missed measured formation enthalpies by 0.07 eV per atom and volumes by 3% on average. Its competing phases and elements may have used one too. Put on one zero, their energies agreed within 0.13 meV per atom in nine of ten, but about one magnetic run in fifty ended in another state."}, "notes": ["The values with spin–orbit coupling rest on a further run, with no atom moved. All the others leave it out.", "The hull is built from a list of measured and predicted phases of these elements, in the same method. Most of those were relaxed by a learned potential and then loosely by DFT, which in a few left the potential's cell as it was.", "In our tests the cohesive energies of 22 transition metals missed by 0.4 eV per atom on average, and a compound carries its elements' errors in proportion.", "The states at the Fermi level are averaged over about 0.1 eV.", "A label such as S1 counts that element's sites, in the structure's order.", "The formation energy is relative to fcc Ir, trigonal Te and orthorhombic S₈.", "Our list of phases has no other structure of this formula, so none was compared."], "structure": {"cell": {"a": 11.667, "b": 3.6, "c": 10.677, "beta": 113.86}, "sites": [["Ir", "2a", 0, 0, 0], ["Te", "4i", 0.3409, 0, 0.6772], ["S", "4i", 0.019, 0, 0.7896], ["S", "4i", 0.3297, 0, 0.3797], ["S", "4i", 0.3546, 0, 0.919]], "relaxed_in": "r²SCAN+rVV10", "before_relaxation": {"source": "a calculated one from the Alexandria database", "space_group": "C2/m", "cell": {"a": 13.197, "b": 3.642, "c": 11.087, "beta": 117.51}, "sites": [["Ir", "2a", 0, 0, 0], ["Te", "4i", 0.343, 0, 0.6764], ["S", "4i", 0.0074, 0, 0.7909], ["S", "4i", 0.3121, 0, 0.3811], ["S", "4i", 0.367, 0, 0.9171]]}}, "values": {"formation_energy_eV_per_atom": -0.105, "energy_above_hull_meV_per_atom": 82, "cohesive_energy_eV_per_atom": 3.56, "band_gap_eV": 0.0, "states_at_fermi_level_per_eV_per_atom": 0.2, "unenhanced_sommerfeld_coefficient_mJ_per_K2_per_mol_of_atoms": 0.47, "density_g_per_cm3": 5.18, "volume_Å3_per_atom": 22.79, "magnetic_order": "none", "formation_energy_with_spin_orbit_eV_per_atom": -0.1, "band_gap_with_spin_orbit_eV": 0.0, "states_at_fermi_level_with_spin_orbit_per_eV_per_atom": 0.21, "dimensions_of_bonding": 1, "is_polar": false, "nearest_neighbours_Å": {"Ir–S": 2.34, "Te–S": 2.52}, "neighbours": {"Ir": "6 S (2 at 2.34 and 4 at 2.38 Å) [IrS₆ octahedron, angles 82 to 98°]", "Te": "5 S (1 at 2.52, 2 at 2.57 and 2 at 2.64 Å)", "S1": "1 Ir at 2.34 Å and 2 Te at 2.64 Å", "S2": "2 Te at 2.57 Å (89° apart)", "S3": "2 Ir at 2.38 Å and 1 Te at 2.52 Å"}, "shortest_distances_of_other_pairs_Å": {"Ir–Ir": 3.6}, "lowest_mixture_of_other_formulas": [{"formula": "Ir3S8", "space_group": "R-3", "share_of_atoms": 0.407, "formation_energy_eV_per_atom": -0.461, "structure_is_from": "the Materials Project"}, {"formula": "S", "share_of_atoms": 0.37}, {"formula": "Te", "share_of_atoms": 0.222}], "energy_above_that_mixture_meV_per_atom": 82}, "notes_on_the_results": {"notes": ["DFT reaches this structure both by itself and after a learned potential has taken the relaxation's first steps. No distortion of lower symmetry was looked for, except any that an order of spins or orbitals brings, so the crystal may be unstable against one.", "Through its 6 S, Ir shares edges with 2 Ir and 4 Te. Through its 5 S, Te shares edges with 2 Ir and 2 Te.", "The strongest bonds, judged by their lengths, form chains, and the shortest contact between those is Te–S at 3.13 Å.", "No lower state came from starting with parallel or opposed spins."]}, "run_times": {"relaxation_and_ground_state": ["The learned potential PET-MAD, first guess at the structure, which DFT may not use (9 atoms): 16 s on 4 vCPUs (AMD EPYC).", "r²SCAN+rVV10 single point, 4 runs (9 atoms): from 10 s (36 k-points, spin-polarised) to 18 s (200 k-points, light settings) on 4 vCPUs (AMD EPYC), summing to 53 s.", "r²SCAN+rVV10 single point, 6 runs (spin-polarised, light settings): from 7 s (9 atoms, 180 k-points) to 14 s (18 atoms, 90 k-points) on 16 vCPUs (AMD EPYC), summing to 59 s.", "r²SCAN+rVV10 relaxation, 4 runs (9 atoms): from 12 s (108 k-points, 7 steps) to 19 s (480 k-points, 5 steps) on 16 vCPUs (AMD EPYC), summing to 62 s.", "r²SCAN+rVV10 single point with band energies (9 atoms, 288 k-points, bands at 282 k-points): 13 s on 16 vCPUs (AMD EPYC).", "r²SCAN+rVV10 single point with density of states (9 atoms, 135 k-points, 1,080-point k-mesh for the density of states): 10 s on 16 vCPUs (AMD EPYC).", "r²SCAN+rVV10+SOC single point with density of states (9 atoms, 135 k-points, 1,080-point k-mesh for the density of states): 38 s on 16 vCPUs (AMD EPYC).", "Together these used 53 vCPU-minutes."]}}